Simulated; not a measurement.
{"formula": "Sb(TeO3)Cl", "space_group": "Pnma", "property": "spin–orbit splittings at the band edges", "method": {"name": "r²SCAN with spin–orbit coupling", "program": "dft", "known_error": "In our tests on 11 semiconductors with no atom heavier than tellurium, r²SCAN's split-off energies were typically 5% under the measured ones (in Carrier and Wei, arXiv:cond-mat/0403409), while its gaps are usually too narrow, and its spin splittings have had only one test against measurement (Sakano et al., arXiv:1205.3005)."}, "notes": ["The bands, and so the gap, were made self-consistent with spin–orbit coupling, with no atom moved.", "The crystal has an inversion, which with time reversal keeps every level twofold, so no band's spins are split.", "Coordinates of k are in the reciprocal axes of the conventional cell.", "The remaining notes are on the crystal's structure and ground state.", "The gap in r²SCAN+rVV10 is typically 20 to 30% too narrow, by our tests."], "values": {"r²SCAN_gap_without_the_coupling_eV": 3.77, "r²SCAN_gap_with_the_coupling_eV": 3.7, "valence_top_at": "Γ", "conduction_bottom_at": "near k = (0.17, 0, 0.38)", "valence_spin_splitting_meV": 0, "valence_spin_splitting_coefficient_α_eV_Å": 0, "conduction_spin_splitting_meV": 0, "conduction_spin_splitting_coefficient_α_eV_Å": 0}, "structure": {"cell": {"a": 11.17, "b": 5.409, "c": 7.197}, "sites": [["Sb", "4c", 0.2487, 0.25, 0.0773], ["Te", "4c", 0.4297, 0.25, 0.6761], ["Cl", "4c", 0.0787, 0.25, 0.4003], ["O", "4c", 0.2798, 0.25, 0.8003], ["O", "8d", 0.1249, 0.5027, 0.0075]], "relaxed_in": "r²SCAN+rVV10", "starting_structure": "a calculated one from the Materials Project"}, "ground_state": {"method": "r²SCAN+rVV10", "program": "dft", "energy_above_hull_meV_per_atom": 0, "magnetic_order": "none"}, "notes_on_the_results": {"notes": ["Without the coupling, neither edge is a threefold level that lies clear of the other bands, so no split-off energy is given."]}, "run_times": {"this_property": ["r²SCAN single point (24 atoms, 24 k-points): 12 s on 4 vCPUs (AMD EPYC).", "r²SCAN single point (24 atoms, 96 k-points): 13 s on 16 vCPUs (AMD EPYC).", "r²SCAN single point with band energies, 2 runs (24 atoms, 24 k-points): 10 s (bands at 20 k-points) and 15 s (bands at 52 k-points) on 16 vCPUs (AMD EPYC).", "r²SCAN single point with band energies (24 atoms, 24 k-points, bands at 10 k-points): 14 s on 4 vCPUs (AMD EPYC).", "r²SCAN+SOC single point with band energies (24 atoms, 24 k-points, with a search for the band edges over many further k-points): 25 s on 16 vCPUs (AMD EPYC).", "Together these used 19 vCPU-minutes."]}}